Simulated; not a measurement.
{"formula": "CdIn2S4", "space_group": "Fd-3m", "property": "relaxed structure and ground state", "method": {"name": "PBEsol", "program": "VASP 6.6.1", "in_general": "The crystal is relaxed with density functional theory in VASP, a plane-wave PAW code, using PBEsol, a GGA functional, with spin. DFT starts from a learned potential's guess (PET-MAD or PET-OMat) where that lies near the starting structure, and from the starting structure too where the guess goes far. A few collinear magnetic orders are tried wherever a moment survives, and the relaxation keeps the starting symmetry unless such an order lowers it. All this is at 0 K, for perfectly ordered crystals, without zero-point energy, spin–orbit coupling, a Hubbard U or long-range dispersion forces. VASP gives the energies, forces and stresses, and our own optimiser moves the atoms and the cell, with the stress corrected for the finite cutoff.", "caveats": ["It is calculated as a normal spinel, with all the Cd on the tetrahedral sites. Real samples can be partly inverted."]}, "structure": {"origin_choice": 2, "cell": {"a": 10.846}, "sites": [["Cd", "8a", 0.125, 0.125, 0.125], ["In", "16d", 0.5, 0.5, 0.5], ["S", "32e", 0.2593, 0.2593, 0.2593]], "relaxed_in": "PBEsol", "starting_structure": "a measured one from the Crystallography Open Database", "before_relaxation": {"space_group": "Fd-3m", "origin_choice": 2, "cell": {"a": 10.797}, "sites": [["Cd", "8a", 0.125, 0.125, 0.125], ["In", "16d", 0.5, 0.5, 0.5], ["S", "32e", 0.261, 0.261, 0.261]]}}, "values": {"volume_Å3_per_atom": 22.78, "density_g_per_cm3": 4.9, "formation_energy_eV_per_atom": -0.632, "band_gap_eV": 1.18, "least_direct_gap_eV": 1.31, "magnetic_order": "none"}, "measured": ["Measured at an unlisted temperature: a = 10.797 Å (Hahn and Klingler, Zeitschrift für anorganische und allgemeine Chemie, 1950; COD 9012323). The relaxed volume is 1.4% larger. In the measured cell, the relaxed fractional coordinates put every atom within 0.04 Å of its measured place."], "notes_on_the_results": {"notes": ["Relaxed CdIn₂S₄: space group Fd-3m, 14 atoms in the primitive cell, 22.78 Å³ per atom, 4.90 g/cm³", "Neighbours: Cd has 4 S at 2.52 Å [CdS₄ tetrahedron]. In has 6 S at 2.61 Å [InS₆ octahedron, angles 86 to 94°]. S has 1 Cd at 2.52 Å and 3 In at 2.61 Å. The shortest In–In distance is 3.83 Å.", "Formation energy: −0.632 eV per atom, from hcp Cd (space group P6_3/mmc), tetragonal In (space group I4/mmm) and orthorhombic S₈ (space group Fddd).", "Magnetism: no moments survive from a start with parallel spins.", "Band gap (PBEsol): 1.18 eV, indirect, from a point near k = (0.6, 0.6, 0) to Γ. The least direct gap is 1.31 eV, at Γ. Here k is in the reciprocal axes of the conventional cell."]}, "run_times": {"this_calculation": ["VASP, PBEsol single point, 2 runs (14 atoms): 36 s (16 k-points, spin-polarised, light settings) and 45 s (4×4×4 k-mesh) on 16 vCPUs.", "The learned potential PET-OMat, finite-difference Hessian to precondition DFT's relaxation (14 atoms): 10 s on 4 vCPUs (AMD EPYC).", "VASP, PBEsol relaxation (14 atoms, 16 k-points, 3 steps): 64 s on 16 vCPUs (Intel Xeon).", "VASP, PBEsol single point with band energies (14 atoms, 3×3×3 k-mesh, bands at 30 k-points): 1.9 min on 16 vCPUs (AMD EPYC).", "Together these used 70 vCPU-minutes."]}}